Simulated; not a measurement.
{"formula": "BaAgI3", "space_group": "C2/m", "property": "refractive index and optical absorption", "method": {"name": "r²SCAN+rVV10 by independent particles, moved to HSE06's gap, without excitons, local fields, phonons or spin–orbit coupling", "program": "dft", "known_error": "In our tests on 54 crystals with direct gaps over 1.2 eV, it missed the refractive index measured below the gap by 3% on average, while Abbe numbers were about a quarter too high, and absorption near the edge was often only half the measured."}, "notes": ["If p, d or f levels of I form a band edge, spin–orbit coupling mixes them, which can shrink the spread between polarisations.", "The onsets share the error of HSE06's gap. In our tests on 80 compounds of Cu or Ag, HSE06 missed the measured gap by 0.35 eV on average, and was usually too narrow.", "The remaining notes are on the crystal's structure and ground state.", "r²SCAN+rVV10 puts Cu's and Ag's filled d levels too high, so such a compound's gap is typically 1 to 2 eV too narrow, and can close.", "With spin–orbit coupling a gap in r²SCAN+rVV10 is usually too narrow, so it needn't be nearer the real one than the gap without."], "caution": "Some of these results are doubtful; see the notes after them.", "values": {"refractive_index_at_long_wavelengths": 2.06, "electronic_permittivity": 4.26, "refractive_index_at_589_nm": 2.14, "refractive_index_at_589_nm_by_polarisation": {"at 35° from c": 2.11, "along b": 2.14, "at 34° from a": 2.17}, "birefringence_at_long_wavelengths": 0.048, "birefringence_at_589_nm": 0.058, "abbe_number": 19, "onset_of_direct_absorption_at_1_per_μm_eV": 3.93, "onset_above_band_gap_eV": 0.14, "onset_of_direct_absorption_at_10_per_μm_eV": 4.55, "direct_absorption_at_589_nm_per_μm": 0, "efficiency_of_an_ideal_solar_cell_0.5_μm_thick_by_direct_absorption_percent": 0.1}, "structure": {"cell": {"a": 14.896, "b": 10.692, "c": 5.038, "beta": 89.18}, "sites": [["Ag", "4g", 0, 0.1924, 0], ["Ba", "4i", 0.2636, 0, 0.2295], ["I", "4i", 0.1048, 0, 0.7356], ["I", "8j", 0.1409, 0.3067, 0.268]], "relaxed_in": "r²SCAN+rVV10", "starting_structure": "a calculated one from the Alexandria database"}, "ground_state": {"method": "r²SCAN+rVV10", "program": "dft", "energy_above_hull_meV_per_atom": 43, "magnetic_order": "none"}, "notes_on_the_results": {"notes": ["Every transition is moved up by 0.56 eV, which makes the least direct gap 3.79 eV, as in HSE06. That is also its band gap.", "The transition across r²SCAN+rVV10's least direct gap, at Γ, is allowed: its Kane energy 2|p|²/m is 2.16 eV, as a mean over polarisations. That is summed over the 2 transitions within about 0.03 eV of the lowest.", "Some polarisation reaches 1 per μm at 3.81 eV, and at 4.19 eV all of them do, a spread of 0.39 eV. The first polarisation lies along b and the last at 35° from c, 90° apart.", "Up to 11 eV, the mean ε₂, smoothed by 0.1 eV, has a peak of 6.7 at 6.6 eV.", "Spin–orbit coupling, which is left out, narrows the least direct gap by 0.23 eV, and may move the onsets by as much."]}, "run_times": {"this_property": ["HSE06 single point with band energies (10 atoms, 12 k-points, bands at 3 k-points): 50 s on 16 vCPUs (Intel Xeon).", "r²SCAN+rVV10 single point with independent-particle optics (10 atoms, 45 k-points, 158 bands, k·p interpolation between the k-points): 2.6 min on 4 vCPUs (Intel Xeon).", "r²SCAN+rVV10 single point with independent-particle optics (10 atoms, 45 k-points, 1 k-point for the optics, 37 empty bands): 63 s on 4 vCPUs (Intel Xeon).", "Together these used 28 vCPU-minutes."]}}